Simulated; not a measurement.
{"formula": "Cs2InP", "space_group": "Amm2", "property": "spin–orbit splittings at the band edges", "method": {"name": "r²SCAN with spin–orbit coupling", "program": "dft", "known_error": "In our tests on 11 semiconductors with no atom heavier than tellurium, r²SCAN's split-off energies were typically 5% under the measured ones (in Carrier and Wei, arXiv:cond-mat/0403409), while its gaps are usually too narrow, and its spin splittings have had only one test against measurement (Sakano et al., arXiv:1205.3005)."}, "notes": ["The bands, and so the gap, were made self-consistent with spin–orbit coupling, with no atom moved.", "Coordinates of k are in the reciprocal axes of the conventional cell."], "caution": "Some of these results are doubtful; see the notes after them.", "values": {"r²SCAN_gap_without_the_coupling_eV": 0.4, "r²SCAN_gap_with_the_coupling_eV": 0.38, "valence_top_at": "near k = (0, 0.54, 0.04)", "conduction_bottom_at": "near k = (0.5, 0.47, 0.58)", "valence_spin_splitting_meV": 38, "conduction_spin_splitting_meV": 15, "conduction_spin_splitting_coefficient_α_eV_Å": 0.18}, "structure": {"cell": {"a": 4.178, "b": 5.654, "c": 13.748}, "sites": [["Cs", "2a", 0, 0, 0], ["Cs", "2b", 0.5, 0, 0.3097], ["In", "2a", 0, 0, 0.6927], ["P", "2b", 0.5, 0, 0.5789]], "relaxed_in": "r²SCAN+rVV10", "starting_structure": "a calculated one from the Alexandria database"}, "ground_state": {"method": "r²SCAN+rVV10", "program": "dft", "energy_above_hull_meV_per_atom": 75, "magnetic_order": "none"}, "notes_on_the_results": {"notes": ["r²SCAN's gap with the coupling, 0.38 eV, is well under HSE06's with spin–orbit coupling, 0.70, which can make the spin splittings many times too large.", "Without the coupling, neither edge is a threefold level that lies clear of the other bands, so no split-off energy is given.", "Spins at the valence edge: the band's two branches lie 38 meV apart, with their spins along [1 0 0]. The edge is a valley away from the k-points at which time reversal makes them meet, so it has no linear coefficient. Of such points the band comes nearest to the edge at the zone-boundary point k = (0, 0.5, 0.5), 12 meV lower, near which its branches part by 2αk, with α of 0.15 eV Å roughly along [0 2 3] and next to nothing across it.", "Spins at the conduction edge: the band's two branches lie 15 meV apart. The edge lies 0.049 Å⁻¹ from the zone-boundary point k = (0.5, 0.5, 0.5), where time reversal makes them meet, and 4.0 meV lower than the band there. Near that point they part by 2αk, with a linear coefficient α of 0.18 eV Å roughly across [0 1 0] and next to nothing along it. The spins mix Rashba's pattern with Dresselhaus's. Their component along any one axis makes up at most 58% of their squared length, with each direction of k weighted by its splitting squared. Rashba's pattern makes up 57% of the spins' squared length, with the same weights.", "The remaining notes are on the crystal's structure and ground state.", "In r²SCAN+rVV10, a gap as narrow as this crystal's is often half the real one, or less."]}, "run_times": {"this_property": ["r²SCAN single point, 2 runs (4 atoms): 10 s (64 k-points) and 15 s (240 k-points) on 4 vCPUs (Intel Xeon).", "r²SCAN single point with band energies, 3 runs (4 atoms, 144 k-points): from 11 s (bands at 10 k-points) to 23 s (bands at 143 k-points) on 4 vCPUs (Intel Xeon), summing to 50 s.", "r²SCAN+SOC single point with band energies (4 atoms, 96 k-points, with a search for the band edges over many further k-points): 11 s on 16 vCPUs (Intel Xeon).", "Together these used 7.9 vCPU-minutes."]}}